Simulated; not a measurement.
{"formula": "BaLaCuSe3", "space_group": "Pnma", "property": "spin–orbit splittings at the band edges", "method": {"name": "r²SCAN with spin–orbit coupling", "program": "dft", "known_error": "In our tests on 11 semiconductors with no atom heavier than tellurium, r²SCAN's split-off energies were typically 5% under the measured ones (in Carrier and Wei, arXiv:cond-mat/0403409), while its gaps are usually too narrow, and its spin splittings have had only one test against measurement (Sakano et al., arXiv:1205.3005)."}, "notes": ["The bands, and so the gap, were made self-consistent with spin–orbit coupling, with no atom moved.", "The crystal has an inversion, which with time reversal keeps every level twofold, so no band's spins are split.", "The remaining notes are on the crystal's structure and ground state.", "r²SCAN+rVV10 puts Cu's and Ag's filled d levels too high, so such a compound's gap is typically 0.6 to 1.1 eV too narrow, and can close."], "caution": "Some of these results are doubtful; see the notes after them.", "values": {"r²SCAN_gap_without_the_coupling_eV": 1.42, "r²SCAN_gap_with_the_coupling_eV": 1.36, "valence_top_at": "Γ", "conduction_bottom_at": "Γ", "valence_spin_splitting_meV": 0, "valence_spin_splitting_coefficient_α_eV_Å": 0, "conduction_spin_splitting_meV": 0, "conduction_spin_splitting_coefficient_α_eV_Å": 0}, "structure": {"cell": {"a": 11.218, "b": 4.275, "c": 13.792}, "sites": [["Ba", "4c", 0.2188, 0.25, 0.005], ["La", "4c", 0.4873, 0.25, 0.7655], ["Cu", "4c", 0.2623, 0.25, 0.2831], ["Se", "4c", 0.0965, 0.25, 0.399], ["Se", "4c", 0.2435, 0.25, 0.6821], ["Se", "4c", 0.4467, 0.25, 0.3795]], "relaxed_in": "r²SCAN+rVV10", "starting_structure": "a calculated one from the Materials Project"}, "ground_state": {"method": "r²SCAN+rVV10", "program": "dft", "energy_above_hull_meV_per_atom": 0, "magnetic_order": "none"}, "notes_on_the_results": {"notes": ["Without the coupling, the valence edge at Γ has three levels within 83 meV. With it, the second pair of levels there lies 44 meV lower than the first, and the third 190 meV lower. The closest fit to one threefold level has a split-off energy of 152 meV. That doesn't count as a value, since without the coupling another level lies only 103 meV beyond them, and may be among those pairs.", "Without the coupling, the conduction edge isn't a threefold level that lies clear of the other bands, so it gets no split-off energy.", "The remaining notes are on the crystal's structure and ground state.", "An estimate puts this formula's other structure higher. It rests on a stored DFT result in the DFT code's r²SCAN, shifted by a fit to the scale of the DFT code's r²SCAN+rVV10. Only the shift depends on a structure that a learned potential relaxed."]}, "run_times": {"this_property": ["r²SCAN single point (24 atoms, 20 k-points): 21 s on 4 vCPUs (AMD EPYC).", "r²SCAN single point (24 atoms, 72 k-points): 12 s on 16 vCPUs (AMD EPYC).", "r²SCAN single point with band energies (24 atoms, 20 k-points, bands at 45 k-points): 23 s on 16 vCPUs (AMD EPYC).", "r²SCAN single point with band energies (24 atoms, 20 k-points, bands at 4 k-points): 32 s on 4 vCPUs (AMD EPYC).", "r²SCAN+SOC single point with band energies (24 atoms, 20 k-points, with a search for the band edges over many further k-points): 51 s on 16 vCPUs (AMD EPYC).", "Together these used 26 vCPU-minutes."]}}